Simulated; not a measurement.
{"step": "cyclo[CCCH(O)CHCH]* + O* → cyclo[CCCCH(O)CH]* + OH*", "face": "Ru(10-15)", "about": "Part of a network of reactions for the thermal atomic layer deposition of Ru on itself. The slab was cut from the crystal at rev-vdW-DF2's lattice (a = 2.711, c = 4.276 Å), and is 7.2 Å thick, with its lowest 50% of atoms held. It has narrow (0001) terraces, between steps of both close-packed sorts. In rev-vdW-DF2's tests of this slab with Cl, CO and an adatom, a finer k-mesh than the energies' moved an energy of adsorption by up to 0.01 eV (0.6%), a wider cell (where the site was the same) by 0.01 eV (0.6%), and more held layers by 0.13 eV (7.0%), where the percentages are of those energies' mean size.", "method": "Plane-wave PAW DFT in our DFT code. rev-vdW-DF2 made the structures and vibrations, from starts that learned potentials proposed, and r²SCAN+rVV10, optB88-vdW and RPBE are single points on those structures. optB88-vdW is close kin to rev-vdW-DF2, so their agreement shows little, and RPBE has no dispersion, so it binds large fragments too weakly. A star marks what is adsorbed. Each fragment is alone in its cell on a clean face, where a film that grows is crowded and rough. Energies are electronic, with no zero-point energy unless they say so. The slab is Ru80, with its lowest 40 atoms held, in a cell of 1.35 nm² by 22.5 Å, with a dipole correction. Its k-mesh is 2×2 shifted for structures and 3×3 for energies, which are extrapolated from a Gaussian smearing of 0.2 eV. Each energy had a search for lower electronic states. rev-vdW-DF2's also tested for a magnet, and the other methods have spin only where it found one. Wavenumbers are with the slab held still, so by the reduced mass the stretch of a bond to one of its atoms is too low, by up to about half where that atom is much the lighter. Reactants and products are each at their lowest found, and apart, from runs that aren't among those timed here. Atoms count as bonded within 1.22 times the sum of their covalent radii plus 0.1 Å, and hollows of different stacking aren't told apart.", "search": "The learned potential PET-MAD began 18 scans and 40 guesses with the bonds half made, and refined the lowest, which it also tried at 24 other places. Another learned potential climbed from 32 copies of the lowest tops. DFT tried 3 of the lowest paths, and a lower one may exist. Moves between sites and conformers are taken to be faster than the step. One calculator jumped between all these structures, which is the likely cause of any warning on its trajectory's energy.", "known_errors": ["Against 15 barriers of small molecules on Ru, Rh, Ir and NiAl, derived from measurements (three are those of functionals that match molecular beams, one of them RPBE), the mean absolute error was 0.41 eV (46% of the mean size) in rev-vdW-DF2, 0.50 (55%) in r²SCAN+rVV10, 0.35 (39%) in optB88-vdW and 0.16 (18%) in RPBE. On average rev-vdW-DF2 put the 7 from the gas 0.56 eV (77%) too low, the 5 splittings on the surface 0.29 eV (31%) too low and the 3 recombinations 0.28 eV (22%) too high. In rev-vdW-DF2, 29 differences between them of over 0.2 eV (0.87 on average) were 58% off, and 86% had the right sign. So rev-vdW-DF2 missed our pass mark (0.2 eV and 25%, with differences under 50% off and 85% right in sign). RPBE met it. Trends between faces are barely tested. No measured case had a halogen, a precursor or a large ligand, or was on Mo or a silicide.", "A random 162 steps were searched again on PET-MAD alone, about three times as hard and from another seed. In rev-vdW-DF2 its top was over 0.1 eV lower (about 14% of a typical barrier) in 24, and that much higher in 11. Only 10 of the lower ones were converged saddles that lead to the products, and those were at most 0.5 eV lower.", "As a test of the program alone, VASP made r²SCAN+rVV10 single points on the same structures for 1099 steps of smaller fragments without spin. Its barriers differed from our DFT code's by a mean 0.004 eV (0.6% of their mean size), and by at most 0.03."], "outcome": "The top is a saddle that was converged on DFT's forces, with a negative curvature along its mode. DFT relaxations from its two sides gave the structures before and after it. Those could stop at 0.05 eV/Å, so either may be a shelf and no true minimum.", "top_above_the_reactants_eV": {"rev-vdW-DF2": 1.79, "r²SCAN+rVV10": 1.93, "optB88-vdW": 1.85, "RPBE": 1.7, "range": "0.23 eV, 13% of their mean size (0.14 eV without RPBE)"}, "reaction_energy_eV": {"rev-vdW-DF2": 0.44, "r²SCAN+rVV10": 0.43, "optB88-vdW": 0.51, "RPBE": 0.44, "range": "0.08 eV, 18% of their mean size (0.08 eV without RPBE)", "signs": "agree"}, "rates": {"about": "By transition-state theory, at kT/h over the highest in free energy of the top and the two sides, with no tunnelling, diffusion or count of equivalent paths. Where two fragments meet, a constant is per site, and is to be multiplied by both coverages. The adsorbate's atoms vibrate harmonically on a rigid slab, with imaginary modes and those under 50 cm⁻¹ raised to that, which understates the entropy of what is loosely bound.", "°C": [200, 300, 400], "forward": {"rev-vdW-DF2_zero_point_change_to_the_top_eV": -0.19, "rev-vdW-DF2_prefactor_over_the_top_at_300_°C_per_s": "1.9e+13", "log10_rate_constant_per_s": {"rev-vdW-DF2": [-3.8, -0.8, 1.4], "r²SCAN+rVV10": [-5.3, -2.0, 0.3], "optB88-vdW": [-4.4, -1.2, 1.0], "RPBE": [-2.8, 0.1, 2.1], "range": [2.5, 2.1, 1.8], "range_without_RPBE": [1.5, 1.2, 1.1]}}, "backward": {"rev-vdW-DF2_zero_point_change_to_the_top_eV": -0.15, "rev-vdW-DF2_prefactor_over_the_top_at_300_°C_per_s": "7.9e+12", "log10_rate_constant_per_s": {"rev-vdW-DF2": [0.1, 2.4, 4.0], "r²SCAN+rVV10": [-1.5, 1.1, 2.8], "optB88-vdW": [0.2, 2.5, 4.1], "RPBE": [1.1, 3.2, 4.7], "range": [2.6, 2.1, 1.9], "range_without_RPBE": [1.7, 1.4, 1.3]}}}, "in_rev-vdW-DF2": {"apart": {"cyclo[CCCH(O)CHCH]*": "O to 2 Ru; C to 2 Ru (×2); C to 1 Ru (×2)", "O*": "O to 2 Ru", "OH*": "O to 2 Ru", "cyclo[CCCCH(O)CH]*": "O to 2 Ru; C to 3 Ru (×2); C to 2 Ru; C to 1 Ru"}, "along_the_path": {"before": {"eV_against_the_top_on_the_structures_mesh": -1.47, "parting_C6–H7_Å": 1.09, "forming_H7–O10_Å": 2.55, "bonded": "O to 1 Ru; C to 2 Ru (×2); C to 1 Ru (×2); O to 2 Ru"}, "top": {"eV_against_the_top_on_the_structures_mesh": 0.0, "parting_C6–H7_Å": 1.52, "forming_H7–O10_Å": 1.25, "bonded": "O to 1 Ru; C to 2 Ru (×2); C to 3 Ru; H to 1 Ru; C to 1 Ru; O to 2 Ru"}, "after": {"eV_against_the_top_on_the_structures_mesh": -1.21, "parting_C6–H7_Å": 3.08, "forming_H7–O10_Å": 0.98, "bonded": "O to 1 Ru; C to 2 Ru (×2); C to 3 Ru; C to 1 Ru; O to 2 Ru"}}, "at_the_top": {"bonds_to_the_slab_Å": {"O1–Ru(s)": [1.96], "C4–Ru(s)": [2.09, 2.13], "C5–Ru(s)": [2.11, 2.13, 2.39], "C6–Ru(s)": [2.24, 2.38], "H7–Ru(s)": [1.99], "C8–Ru(s)": [2.16], "O10–Ru(s)": [2.02, 2.04]}, "own_bonds_Å": {"O1–C2": 1.43, "C2–C4": 1.56, "C4–C5": 1.48, "C5–C6": 1.49, "C2–C8": 1.53, "C6–C8": 1.44, "H7–O10": 1.25}, "bader_charge_e": -2.01, "bader_charges_e": {"O1": -0.95, "C2": 0.52, "C4": -0.33, "C5": -0.4, "C6": -0.32, "C8": -0.14, "O10": -0.94}, "work_function_eV": {"clean": 4.87, "with_it": 4.93}, "d_band_centre_of_the_bonded_atoms_when_clean_eV": -1.43, "largest_move_of_a_slab_atom_Å": 0.18, "wavenumbers_cm-1": "1740i 130 142 163 262 311 329 341 359 413 447 504 528 569 699 724 802 848 879 891 959 988 999 1134 1143 1242 1251 1370 2883 3052", "structure_Å": "O1 0.00 0.00 1.30; C2 -0.75 1.18 1.58; H3 -1.32 0.97 2.51; C4 -1.75 1.63 0.46; C5 -1.54 3.08 0.23; C6 -0.38 3.55 1.02; H7 -0.29 5.00 1.47; C8 0.15 2.41 1.72; H9 0.82 2.49 2.58; O10 0.18 6.15 1.38; Ru(s) 1.38 -0.35 -0.05; Ru(s) -1.03 1.96 -1.52; Ru(s) -3.09 0.47 -0.65; Ru(s) -1.34 4.70 -1.51; Ru(s) -3.47 3.14 -0.64; Ru(s) 0.94 4.98 -0.09; Ru(s) 1.30 2.31 -0.11; Ru(s) 0.63 7.53 -0.05"}}, "run_times": ["a search for a fragment's poses with the learned potential PET-MAD (89 atoms): 741 s on 16 vCPUs (AMD EPYC).", "a search for a step's saddles with the learned potential PET-MAD (90 atoms): 1,842 s on 16 vCPUs (Intel Xeon).", "rev-vdW-DF2 search for a saddle and its ends in our DFT code, with the learned potential PET-MAD choosing the steps (90 atoms): 886 s on 16 vCPUs (AMD EPYC).", "rev-vdW-DF2 relaxation of a slab in our DFT code (80 atoms): 45 s on 16 vCPUs (AMD EPYC).", "rev-vdW-DF2 single point on a slab in our DFT code, with a search for lower electronic states, 3 runs (80 to 90 atoms): 29 to 1,415 s each on 16 vCPUs (AMD EPYC, Intel Xeon).", "r²SCAN+rVV10 single point on a slab in our DFT code, with a search for lower electronic states, 2 runs (80 to 90 atoms): 156 to 304 s each on 16 vCPUs (AMD EPYC, Intel Xeon).", "optB88-vdW single point on a slab in our DFT code, with a search for lower electronic states, 2 runs (80 to 90 atoms): 54 to 105 s each on 16 vCPUs (AMD EPYC, Intel Xeon).", "RPBE single point on a slab in our DFT code, with a search for lower electronic states, 2 runs (80 to 90 atoms): 37 to 107 s each on 16 vCPUs (AMD EPYC).", "searches for saddles and their ends with a learned potential, and not DFT (90 atoms): 22 s on one shared H100.", "rev-vdW-DF2 force constants of an adsorbate by finite differences in our DFT code, 2 runs (90 atoms): 550 to 761 s each on 16 vCPUs (AMD EPYC)."]}